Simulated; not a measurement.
{"material": "Ag₃Sn with Au on 9 of 18 Ag sites and Al on 1 of 6 Sn sites", "family": "alloyed compounds of solder joints and wire bonds", "design": {"compound": "Ag3Sn", "pad_additive": "Au", "pad_percent": 50, "solder_additive": "Al", "solder_percent": 20}, "formula": "Ag9Au9Sn5Al", "started_from": "a measured structure of the plain compound (Fairhurst and Cohen, Acta Crystallographica B, 1972; Crystallography Open Database 9011118)", "space_group_of_that_start": "Pmmn", "method": "r²SCAN, at 0 K, with the cell and atoms relaxed and without spin–orbit coupling", "check_against_measurements": {"summary": "For plain compounds the change of volume passed its check against diffraction, where differences between two missed by 1.6 percentage points (root mean square, 106 crystals), or 2.1 for those of Fe and Co (19). So did an additive's effect on it in alloys without Fe or Co, missing by 0.8 in 10 series. The heat was compared with calorimetry on 52 crystals, and on 11 additions, whose effects it missed by 3.7 kJ for each mole of atoms, against a bar of 2.5, and the energy above rivals is unchecked.", "properties": {"change of volume": {"bar": "missed, with an error in an additive's effect of 1.01 percentage points in alloys with Fe or Co, the only ones that missed, against a bar of 1 and 1.7 for predicting no change", "least_change_taken_as_resolved": "2.2 percentage points"}, "heat of reaction": {"bar": "missed, with an error in a change of 11 kJ for each mole of atoms, against a bar of 8 and 27 for predicting no change", "least_change_taken_as_resolved": "11.1 kJ/mol of atoms"}}}, "warnings": "The compound is in the lowest of the ordered structures that were tried, which isn't always the one that is known, and it may form only when hot or under pressure. Most measured compounds of Cu, Ni, Fe and Co give out more heat than is calculated, so a positive heat needn't mean that one doesn't form. The rivals are the elements and a list of binary compounds, calculated in the same way, with no solid solutions or ternary compounds. Phonons aren't tested.", "volume_change_on_forming_from_the_solid_elements_percent": -4.37, "heat_of_formation_kJ_per_mole_of_atoms": -7.36, "energy_above_its_rivals_kJ_per_mole_of_atoms": 4.65, "rivals_lowest_mixture_by_shares_of_the_atoms": {"Ag": 0.375, "Au4Al": 0.208, "AuSn": 0.417}, "largest_move_of_an_atom_on_relaxing_angstrom": 0.49, "largest_strain_of_the_cells_shape_percent": 1.3, "passes_the_test_of_stability": true, "test_of_stability": "On relaxing, no atom moves by over 0.6 Å and the cell's shape strains by at most 12%. The crystal also lies at most 5 kJ for each mole of atoms above its rivals, or, if the compound without additives already lies above its own rivals, at most 5 kJ more than that.", "volume_cubic_angstrom_per_atom": 18.615, "density_g_per_cm3": 12.504, "structure_before_relaxing": {"cell_angstrom": [[7.122, 0.0, 0.0], [3.2727, 6.9951, 0.0], [0.5766, 1.5923, 9.1754]], "symbols": ["Au", "Au", "Ag", "Ag", "Ag", "Ag", "Sn", "Sn", "Au", "Au", "Ag", "Ag", "Au", "Ag", "Al", "Sn", "Au", "Au", "Ag", "Au", "Au", "Ag", "Sn", "Sn"], "fractional_positions": [[0.88513, 0.05743, 0.94257], [0.11487, 0.44257, 0.05743], [0.30793, 0.72103, 0.02897], [0.35873, 0.44563, 0.30437], [0.4746, 0.3877, 0.8623], [0.5254, 0.1123, 0.1377], [0.72087, 0.38957, 0.11043], [0.27913, 0.11043, 0.88957], [0.5518, 0.7241, 0.2759], [0.78153, 0.10923, 0.39077], [0.9746, 0.3877, 0.3623], [0.0254, 0.1123, 0.6377], [0.14127, 0.05437, 0.19563], [0.19207, 0.77897, 0.47103], [0.38753, 0.05623, 0.44377], [0.9458, 0.7771, 0.2229], [0.21847, 0.39077, 0.60923], [0.4482, 0.7759, 0.7241], [0.64127, 0.05437, 0.69563], [0.69207, 0.77897, 0.97103], [0.80793, 0.72103, 0.52897], [0.85873, 0.44563, 0.80437], [0.0542, 0.7229, 0.7771], [0.61247, 0.44377, 0.55623]]}, "structure_after_relaxing": {"cell_angstrom": [[7.1046, -0.047, 0.0351], [3.2177, 6.8984, -0.0263], [0.6095, 1.5158, 9.0813]], "symbols": ["Au", "Au", "Ag", "Ag", "Ag", "Ag", "Sn", "Sn", "Au", "Au", "Ag", "Ag", "Au", "Ag", "Al", "Sn", "Au", "Au", "Ag", "Au", "Au", "Ag", "Sn", "Sn"], "fractional_positions": [[0.8887, 0.0638, 0.93667], [0.11974, 0.44415, 0.05367], [0.31307, 0.72336, 0.03445], [0.35613, 0.43911, 0.30001], [0.47853, 0.39079, 0.86135], [0.52312, 0.11517, 0.13509], [0.74343, 0.38085, 0.11435], [0.26566, 0.11453, 0.89198], [0.54807, 0.72703, 0.28134], [0.753, 0.11367, 0.38697], [0.96992, 0.40667, 0.36626], [0.02625, 0.10767, 0.61751], [0.16225, 0.06187, 0.24322], [0.18816, 0.76072, 0.47613], [0.41236, 0.03714, 0.45359], [0.94072, 0.79157, 0.21185], [0.24086, 0.35296, 0.60283], [0.43095, 0.79113, 0.71145], [0.64636, 0.05092, 0.69987], [0.6823, 0.77956, 0.96875], [0.79651, 0.73075, 0.52672], [0.85416, 0.45086, 0.7927], [0.05548, 0.71971, 0.7828], [0.60431, 0.44589, 0.55033]]}, "additives_sites": "One ordered arrangement, the lowest that the learned potential PET-MAD found on relaxing candidates. It also gave the starting volume.", "run_times": ["search of arrangements with the learned potential PET-MAD (24 atoms): 105 s on 16 vCPUs (Intel Xeon).", "r²SCAN relaxation of the cell (24 atoms): 752 s on 16 vCPUs (AMD EPYC).", "r²SCAN relaxation of the cell (24 atoms): 1,601 s on 60 vCPUs (Intel Xeon).", "r²SCAN bands in the DFT code (24 atoms): 129 s on 60 vCPUs (AMD EPYC)."]}